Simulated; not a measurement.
{"formula": "BaSnO3", "space_group": "Pm-3m", "property": "point defect", "of": {"defect": "Ba vacancy"}, "method": {"name": "HSE06 supercell at one k-point, with the atoms relaxed from where r²SCAN left them after a search in PBEsol, and corrected for its size, with r²SCAN's changes of energy in a larger supercell of 130 atoms", "program": "VASP 6.6.1, with our DFT code for the band gap and the permittivities, and pydefect 0.10.1 for the correction", "known_error": "This sort of defect wasn't checked systematically, but donors' levels deeper than 0.1 eV were 0.3 eV from measured ones on average, and anion vacancies' 0.5 eV; it binds localised holes less deeply than our study in r²SCAN, by up to 2 eV in the widest gaps; those tests had no larger supercell and no relaxation in the hybrid."}, "notes": ["At a charge of 0 or above, the vacancy's holes can bond the anions around it in many ways. So further starting structures brought those anions together, or moved one towards the empty site. The most promising new structures, if any, were also relaxed in r²SCAN, and count where it finds them clearly lower. A still lower one isn't ruled out.", "Only the nearest neighbours are listed, so longer bonds may be left out.", "The remaining notes are on the crystal's structure and ground state.", "The gap of an oxide of Zn, Cd, In or tetravalent Sn in r²SCAN is often half the real one."], "caution": "Some of these results are doubtful; see the notes after them.", "structure": {"cell": {"a": 4.131}, "sites": [["Ba", "1a", 0, 0, 0], ["Sn", "1b", 0.5, 0.5, 0.5], ["O", "3c", 0, 0.5, 0.5]], "relaxed_in": "r²SCAN", "starting_structure": "a measured one from the Crystallography Open Database"}, "values": {"host_band_gap_eV": 2.51, "stable_charges": null, "transition_levels": [{"charges": "+2/-2", "above_valence_band_eV": null, "below_conduction_band_eV": null}]}, "ground_state": {"method": "r²SCAN", "program": "our DFT code", "energy_above_hull_meV_per_atom": 0, "magnetic_order": "none"}, "notes_on_the_results": {"notes": ["Charges from +2 to −2 were calculated, in a supercell of 60 atoms whose images lie 10.1 Å apart. There, at one mean-value k-point, away from Γ, VASP relaxed 19 defect structures with PBEsol, and then, with r²SCAN, the best at each charge that the defect held. A relaxation stops, often at its first step in the second functional, once it is predicted to gain under 4 meV more in the first or 8 meV in the second, and that gain is counted. One that runs out of steps may have up to 50 meV left. The size correction (after Kumagai and Oba) uses a static permittivity of 18.3.", "VASP then relaxed the perfect cell and five of the defect's structures in HSE06, on the same lattice. The perfect cell's atoms hardly moved. The valence-band top is the perfect cell's highest level, moved by r²SCAN's step from its k-point to the true top, and the gap of 2.5 eV is HSE06's by our DFT code. These values leave out spin–orbit coupling, which hardly changes the ground state's gap.", "With r²SCAN, VASP also relaxed the states that are stable or nearly so in a larger supercell, of 130 atoms whose images lie 13.1 Å apart, and corrected them likewise. That changed their energies by −0.17 eV at +2, −0.21 eV at +1, −0.04 eV at 0, +0.02 eV at −1 and −0.01 eV at −2. HSE06 wasn't run in that cell, and its energies at those charges are given the same changes.", "As the Fermi level rises through the gap, the defect's charge seems to go from +2 to −2. (+2/−2) isn't settled: at a charge of −1, the study in r²SCAN, with self-interaction taken out, traps its hole, and the hybrid binds it less than that study does, and by under 0.6 eV if at all, starting from a structure from that study. Whatever that state's energy, the charges 0 and −2 cross 0.41 eV above the valence-band top and 2.11 eV below the conduction-band bottom. The charge of +2 may not be stable at all, since the state at a charge of −1 may lie lower.", "Counting from the valence-band top, the study from r²SCAN's energies, in the same gap, has (+2/−1) unsettled at 0.30 eV; (−1/−2) at 0.77 eV. That study's energy at a charge of −1 isn't plain r²SCAN's, whose self-interaction tends to spread a carrier. The trapped hole's energy is taken from its orbital, as calculated in the same structure without that carrier. Not all of that study's levels are settled.", "At a charge of −2, its 12 nearest O (at first 2.92 Å away) move about 0.1 Å outwards. At a charge of +2, one O atom nearby moves 2.0 Å towards the site, and then has 2 O at 1.44 Å.", "At a charge of 0 it can rearrange, but the best such structure that was found misses being stable by 0.13 eV where it comes nearest: one O atom nearby moves 1.6 Å, and then has 1 O at 1.52 Å.", "The defect's own relaxation in HSE06 gained 0.09 eV at +2, 0.10 eV at +1, 0.04 eV at 0 and 0.01 eV at −2. With self-interaction taken out, the study in r²SCAN traps a hole 0.77 eV from the valence-band top, at a charge of −1. Methods can differ by half an eV or more on such a carrier, even on one structure.", "These further numbers aren't settled. A state at a charge of −1 isn't counted, since a carrier is bound less than in r²SCAN with its self-interaction taken out. If it is counted, then by HSE06's own states, at +2, +1, 0, −1 and −2, the metastable (−1/−2) lies 0.43 eV above the valence-band top, and (+2/−2) lies 0.47 eV above the valence-band top.", "The study in r²SCAN has these doubts, which the hybrid hasn't tested. With the Fermi level at the valence-band top, Sn on Ba's site and a distant vacancy of Sn together cost 0.8 eV less, so there this vacancy may turn into such a pair.", "HSE06 often makes so wide a gap too narrow, by a few tenths of an eV or, in the widest, by over 2 eV, so levels may lie further from one edge or both than is given, and one just inside the true gap may be missed."]}, "run_times": {"this_property": ["Our DFT code, r²SCAN single point (5 atoms, 128 k-points): 4 s on 4 vCPUs (AMD EPYC).", "Our DFT code, HSE06 single point (5 atoms, 128 k-points): 8 s on 16 vCPUs (AMD EPYC).", "Our DFT code, r²SCAN single point with band energies (5 atoms, 256 k-points, bands at 4 k-points): 4 s on 4 vCPUs (AMD EPYC).", "Our DFT code, r²SCAN DFPT Γ-point phonons, permittivity and Born charges with their ground state (5 atoms, 256 k-points, further k-points of its own for the field's response): 19 s on 4 vCPUs (AMD EPYC).", "pydefect, finite-size charge corrections, 30 runs: 2 to 4 s each on 4 vCPUs, summing to 77 s.", "Its runs, timed or not, include those on the perfect crystal, and the semilocal search for the defect's structures."]}}